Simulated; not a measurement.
{"formula": "La2Pd3Al2", "space_group": "Cmcm", "property": "electric field gradients and quadrupole couplings", "method": {"name": "r²SCAN", "program": "our DFT code", "known_error": "In our tests on 74 crystals, 83 quadrupole couplings of various elements lay typically 10% from the measured ones, and within 25% four times in five, though small ones can be far off."}, "notes": ["The gradients are for atoms at rest. Vzz is the tensor's principal value of largest size. A coupling is the size of eQVzz/h, for the isotope's tabulated quadrupole moment Q (Stone, IAEA, INDC(NDS)-0833, 2021). A site's number counts its element's sites in the structure's order."], "caution": "Some of these results are doubtful; see the notes after them.", "values": {"sites": {"La1": {"Vzz_1e21_V_per_m2": -1.76, "asymmetry": 0.71, "isotope": "139La", "quadrupole_coupling_size_MHz": 8.75, "highest_NQR_line_MHz": 1.78}, "La2": {"Vzz_1e21_V_per_m2": -10.7, "asymmetry": 0.0, "isotope": "139La", "quadrupole_coupling_size_MHz": 53.5, "highest_NQR_line_MHz": 11.5}, "Pd1": {"Vzz_1e21_V_per_m2": 9.27, "asymmetry": 0.32, "isotope": "105Pd", "quadrupole_coupling_size_MHz": 148, "highest_NQR_line_MHz": 43.5}, "Pd2": {"Vzz_1e21_V_per_m2": -19.2, "asymmetry": 0.41, "isotope": "105Pd", "quadrupole_coupling_size_MHz": 306, "highest_NQR_line_MHz": 89.0}, "Al": {"Vzz_1e21_V_per_m2": -0.91, "asymmetry": 0.7, "Vzz_axis": "at 57° to its shortest bond (to Pd)", "isotope": "27Al", "quadrupole_coupling_size_MHz": 3.22, "highest_NQR_line_MHz": 0.895}}}, "structure": {"cell": {"a": 4.21, "b": 19.112, "c": 7.44}, "sites": [["La", "4c", 0, 0.0669, 0.25], ["La", "4c", 0, 0.859, 0.25], ["Pd", "4c", 0, 0.2304, 0.25], ["Pd", "8f", 0, 0.4313, 0.037], ["Al", "8f", 0, 0.2991, 0.5583]], "relaxed_in": "r²SCAN", "starting_structure": "a calculated one from the Alexandria database"}, "ground_state": {"method": "r²SCAN", "program": "our DFT code", "energy_above_hull_meV_per_atom": 3, "magnetic_order": "none"}, "notes_on_the_results": {"notes": ["By Löwdin's projections, Al's p orbital along the axis of Vzz holds 0.80 electrons, and the two across it 0.74 each on average. These counts move charge from anions to cations, so they compare only between sites with like neighbours, and to about 0.03 electron. In our tests an imbalance of under 0.2 electron followed the gradient poorly.", "The gradient at Pd1 and Pd2 is what is left of large parts that cancel. In our repeats of gradients over 0.3 × 10²¹ V/m² that passed our other checks, our DFT code's and VASP's sizes differed by over a quarter at 3 of 36 sites of Pd and 12 of 55 of Pt.", "At La1, La2, Pd1 and Pd2, a coarser mesh of k-points may change the gradient by up to a quarter, or by 0.04 × 10²¹ V/m² where it is small."]}, "run_times": {"this_property": ["Our DFT code, r²SCAN single point with electric field gradients, 2 runs (14 atoms): 9 s (320 k-points) and 20 s (756 k-points) on 16 vCPUs (AMD EPYC).", "Our DFT code, r²SCAN single point (14 atoms, 320 k-points): 21 s on 16 vCPUs (AMD EPYC).", "Together these used 13 vCPU-minutes."]}}